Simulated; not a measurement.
{"material": "amorphous Sb₃₉As₂₂Te₃₉", "family": "selector and phase-change alloys", "design": {"base": "Te", "second": "As", "second_percent": 22, "third": "Sb", "third_percent": 39, "fourth": null, "fourth_percent": 0}, "nominal_atomic_percent": {"As": 22.0, "Sb": 39.0, "Te": 39.0}, "method": "One cell of this glass, which learned potentials quenched from the melt and DFT then relaxed. One cell's values scatter about the glass's. The melts were cooled under a load, which was chosen to bring six trial glasses near their measured densities. So fast a quench leaves more disorder than a real glass has, and the composition may really crystallise or unmix. VASP then calculated the cells in r²SCAN+rVV10 at one k-point, without spin. A cell counts as relaxed if no force is over 0.15 eV/Å. A learned potential proposes how the ions follow a strain or a field, and directions in which it slides are pinned. That can leave one cell's modulus a fifth too high. The moduli are Voigt's averages, an upper bound. Neighbours are counted within 0.4 Å of the sum of their covalent radii but not across four-membered rings, and their means are over the atoms. The mean bond length averages each kind of bond's median. The formation energy is from the elements' crystals and molecules, whose runs had their own cutoff and k-meshes, with no correction. The electrons' responses are plain r²SCAN's. The spectrum is of independent electrons on a finer mesh, with the empty bands raised by HSE06's shift. Tauc's line is fitted where α is 100,000 to 400,000 per cm. The index is at 1550 nm, from that spectrum alone. The index leaves out the defects' absorption, below the Tauc gap or under 0.25 eV in r²SCAN. A nearly gapless cell's index can be a fifth from the others'.", "check_against_measurements": {"summary": "Against measurements on chalcogenide films and glasses, this method's mean error, and its root-mean-square error in a change, were: density 3% low and 4% (32 cases, and 1 with no value); Young's modulus 14% low and 20% (32 cases); index 7% high and 11% (18 cases); dielectric constant κ 4% high and 24% (8 cases, and 2 with no value); Tauc gap 22% low and 29% (27 cases). Over amorphous materials of all sorts, they were 1% high and 2% for 50 bond lengths, and 1% high and 13% for 53 coordination numbers. Between like materials the Tauc gap did no better than predicting no change. There were too few cases to judge dielectric constant κ. No formation energy or thermal conductivity was compared.", "properties": {"density": {"bar": "met", "least_change_taken_as_resolved": "10%"}, "Young's modulus": {"bar": "missed, with an error in a change of 20%, against a bar of 13% and 44% for predicting no change", "least_change_taken_as_resolved": "22%"}, "refractive index": {"bar": "missed, with an error in a change of 11%, against a bar of 3.5% and 22% for predicting no change", "least_change_taken_as_resolved": "13%"}, "mean bond length": {"bar": "missed, with an error in a change of 2.7% among films, against a bar of 2% and 22% for predicting no change", "least_change_taken_as_resolved": "4%"}, "mean coordination number": {"bar": "missed, with an error in a change of 13% (15% among films), against a bar of 10% and 69% for predicting no change", "least_change_taken_as_resolved": "17%"}}, "failed": {"Tauc gap, between like materials": "an error in a change of 29%, against a bar of 9% and 24% for predicting no change"}}, "atoms_in_the_cell": {"As": 22, "Sb": 38, "Te": 38}, "density_g_per_cm3": 5.788, "youngs_modulus_gpa": 24.516, "mean_coordination": 2.796, "mean_bond_length_angstrom": 2.797, "formation_energy_ev_per_atom": 0.048, "refractive_index": 5.22, "tauc_gap_ev": 0.44, "bulk_modulus_gpa": 19.095, "shear_modulus_gpa": 9.532, "hse06_gap_between_levels_at_gamma_ev": 0.659, "failures": ["It gave no response to a field. Its gap in r²SCAN is under 0.25 eV, which is too narrow for a finite field."], "structure_from_the_learned_potential": {"cubic_cell_side_angstrom": 14.512, "positions_angstrom": {"As": [[7.327, 8.438, 1.467], [6.056, 7.37, 9.861], [0.634, 8.837, 0.465], [7.746, 10.868, 1.554], [12.809, 12.591, 11.707], [1.68, 4.21, 0.512], [7.116, 4.778, 11.962], [0.879, 10.405, 9.682], [3.315, 11.11, 4.404], [1.628, 11.069, 7.406], [11.297, 13.658, 7.152], [10.845, 9.23, 14.029], [0.153, 9.683, 3.665], [5.305, 2.499, 0.22], [4.043, 9.633, 2.61], [12.868, 6.323, 12.577], [6.776, 5.506, 1.499], [10.513, 13.577, 11.65], [5.502, 4.843, 13.986], [12.921, 6.679, 5.193], [4.849, 5.71, 2.967], [10.761, 0.855, 9.871]], "Sb": [[5.352, 11.581, 0.498], [12.516, 9.653, 1.701], [3.798, 1.475, 9.754], [6.014, 8.309, 3.834], [9.772, 7.378, 1.99], [2.65, 0.334, 2.169], [1.557, 5.154, 10.655], [5.023, 11.03, 10.987], [4.009, 9.874, 7.21], [10.308, 2.91, 11.667], [12.754, 9.969, 12.317], [4.974, 1.69, 7.08], [6.174, 4.787, 5.078], [12.391, 4.337, 14.297], [1.16, 12.137, 3.153], [10.318, 13.037, 3.1], [0.049, 14.396, 14.006], [7.814, 9.946, 7.468], [8.91, 11.136, 13.666], [3.571, 3.161, 2.168], [0.065, 9.158, 6.283], [3.24, 6.341, 0.164], [2.287, 3.116, 12.644], [13.15, 11.873, 9.161], [11.057, 9.008, 10.087], [12.47, 4.464, 3.817], [7.634, 2.928, 1.58], [12.915, 0.757, 5.743], [1.936, 7.876, 2.754], [13.192, 4.783, 10.473], [10.31, 6.916, 12.057], [8.148, 0.624, 9.254], [7.659, 8.584, 12.922], [5.141, 13.008, 4.886], [9.25, 2.473, 5.61], [10.918, 6.357, 6.888], [2.557, 13.659, 8.451], [0.139, 5.235, 6.607]], "Te": [[14.226, 14.455, 8.651], [1.611, 11.291, 0.399], [0.68, 3.637, 4.357], [5.135, 4.92, 10.233], [5.355, 12.303, 8.116], [2.886, 0.031, 13.878], [11.715, 3.157, 7.133], [10.535, 9.53, 3.71], [3.649, 8.456, 9.682], [6.417, 2.13, 4.099], [8.815, 14.167, 6.392], [10.998, 0.584, 13.783], [10.585, 9.313, 7.004], [7.574, 3.094, 8.055], [2.166, 7.248, 6.164], [9.575, 4.879, 14.287], [14.416, 1.301, 1.937], [11.071, 1.265, 3.446], [8.766, 14.239, 0.742], [12.48, 12.28, 5.242], [6.906, 7.24, 7.361], [7.553, 2.145, 12.074], [13.118, 7.18, 8.918], [13.117, 6.255, 1.714], [14.272, 1.976, 12.127], [2.72, 0.215, 5.628], [3.855, 4.213, 6.574], [9.283, 5.593, 4.211], [8.226, 10.184, 10.54], [12.496, 12.434, 1.39], [6.257, 13.069, 12.671], [2.242, 12.118, 11.167], [7.354, 10.856, 4.687], [1.593, 2.959, 8.823], [5.726, 13.982, 2.198], [4.911, 9.131, 13.249], [9.495, 5.124, 9.947], [1.662, 7.732, 12.753]]}}, "structure_relaxed_by_dft": {"cubic_cell_side_angstrom": 14.723, "positions_angstrom": {"As": [[7.491, 8.595, 1.174], [6.008, 7.525, 10.065], [0.769, 8.909, 0.524], [7.861, 11.012, 1.317], [13.109, 12.842, 11.731], [1.76, 4.241, 0.597], [7.189, 4.89, 12.192], [0.963, 10.679, 9.79], [3.482, 11.171, 4.521], [1.702, 11.192, 7.443], [11.246, 13.73, 7.591], [11.083, 9.975, 14.153], [0.211, 9.674, 3.762], [5.192, 2.437, 0.206], [4.281, 9.841, 2.647], [13.124, 6.81, 12.867], [7.151, 5.348, 1.433], [10.761, 13.578, 11.577], [5.606, 4.783, 14.237], [12.712, 6.566, 5.564], [5.27, 5.829, 2.951], [10.967, 0.757, 9.835]], "Sb": [[5.422, 11.837, 0.497], [12.798, 10.087, 1.491], [3.872, 1.483, 9.823], [6.368, 8.385, 3.639], [9.992, 7.672, 1.638], [2.379, 0.479, 2.175], [1.639, 5.264, 10.905], [5.061, 11.392, 11.179], [4.115, 10.042, 7.399], [10.455, 3.095, 11.819], [13.182, 10.275, 12.553], [5.194, 1.735, 7.221], [6.382, 4.768, 5.097], [13.176, 4.684, 14.535], [1.216, 12.112, 3.323], [10.68, 13.035, 3.451], [14.564, 0.001, 14.076], [7.854, 9.904, 7.275], [9.002, 11.76, 13.637], [3.599, 3.153, 2.252], [0.071, 9.267, 6.41], [3.379, 6.329, 0.291], [2.225, 3.145, 12.873], [13.459, 12.101, 9.198], [11.522, 9.236, 10.445], [12.647, 4.539, 3.832], [7.58, 2.668, 1.466], [12.962, 0.598, 6.156], [2.185, 8.086, 2.757], [13.446, 5.299, 10.714], [10.51, 7.315, 12.425], [8.342, 0.567, 9.402], [6.925, 8.18, 12.599], [5.179, 13.187, 4.954], [9.43, 2.409, 5.817], [10.19, 6.222, 6.507], [2.652, 13.896, 8.505], [14.489, 5.179, 6.995]], "Te": [[14.487, 0.031, 8.816], [1.58, 11.442, 0.498], [0.408, 3.476, 4.804], [5.255, 4.977, 10.434], [5.465, 12.526, 8.346], [2.726, 0.037, 14.1], [11.696, 2.882, 7.501], [10.89, 9.615, 3.481], [3.668, 8.696, 9.924], [6.553, 2.054, 4.027], [8.894, 14.357, 6.553], [11.098, 0.558, 13.623], [10.477, 8.917, 7.187], [7.747, 3.076, 8.321], [1.862, 7.097, 6.427], [10.358, 4.396, 14.485], [14.429, 1.552, 1.778], [11.159, 1.142, 3.687], [9.264, 14.12, 0.637], [12.415, 12.149, 5.561], [6.743, 7.288, 6.917], [7.749, 2.284, 12.297], [13.637, 7.714, 9.26], [13.478, 6.499, 1.971], [14.367, 2.167, 12.264], [2.878, 0.203, 5.679], [4.054, 4.234, 6.642], [9.377, 5.811, 3.728], [7.958, 10.159, 10.9], [12.988, 12.867, 1.771], [6.22, 13.473, 12.904], [2.212, 12.476, 11.281], [7.636, 10.973, 4.687], [1.707, 3.091, 8.967], [5.567, 14.242, 2.312], [4.631, 9.556, 13.565], [9.722, 5.534, 10.268], [1.785, 7.589, 13.048]]}}, "run_times": ["melt and quench on a learned NEP in LAMMPS, and an anneal on PET-MAD-S 1.6, 6 runs (98 to 102 atoms): 702 to 991 s each on 4 vCPUs (Intel Xeon).", "r²SCAN+rVV10 relaxation in VASP, 6 runs (98 to 102 atoms): 728 to 1,580 s each on 16 vCPUs (AMD EPYC, Intel Xeon).", "r²SCAN response to a field in VASP, 3 runs (98 to 102 atoms): 3,484 to 12,832 s each on 16 vCPUs (AMD EPYC).", "r²SCAN+rVV10 elastic constants in VASP, 6 runs (98 to 102 atoms): 745 to 1,494 s each on 16 vCPUs (AMD EPYC, Intel Xeon).", "HSE06 levels in VASP, 4 runs (98 to 102 atoms): 135 to 227 s each on 16 vCPUs (AMD EPYC, Intel Xeon).", "r²SCAN optical spectrum in VASP, 4 runs (98 to 102 atoms): 370 to 698 s each on 16 vCPUs (AMD EPYC, Intel Xeon).", "r²SCAN+rVV10 force constants in VASP (102 atoms): 664 s on 16 vCPUs (AMD EPYC).", "r²SCAN response to a field in VASP, with no result: 92 s on 16 vCPUs (AMD EPYC)."]}